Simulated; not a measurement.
{"material": "amorphous SiO₂/largely crystalline HfO₂ with an oxide layer of 75% Ge and 25% Be", "family": "dipole layers between amorphous silica and largely crystalline hafnia", "design": {"dopant": "Ge", "codopant": "Be", "share": 25}, "added_cations_1e14_per_cm2": {"Be": 1.81, "Ge": 5.44}, "method": "Learned potentials made this structure. NEP89 quenched the two films, and PET-MAD relaxed them, and then, with every mass set to 25 u, melted the middle of the stack at 5000 K, held it at 3200 K for 4.5 ps, cooled it to 1400 K in 9 ps and then to 100 K, and relaxed it. r²SCAN at 500 eV (PAW, Γ point, dipole correction) then relaxed it for up to 12 steps, towards 0.12 eV/Å. Atoms tagged 0 stayed where the potentials put them, and those tagged 2 moved as one body. The undoped stacks' and crystalline oxides' values were calculated beforehand in the DFT code, with the same PAW files. A threshold shift is the vacuum step of a blank, which is the same stack with a layer of HfO₂, less this stack's.", "check_against_measurements": "This method missed its check: for six elements, differences between mean shifts were 0.32 V off, where 0.25 was allowed and predicting no change gives 0.44. That supports a large change's direction, and not its size. The other quantities are unchecked. No measured shift was compared for Be. No measured shift was compared for Ge.", "limits": "There is no silicon channel, gate metal or fixed charge, and the layer was put at the interface by hand. The potentials have no explicit long-range electrostatics. PET-MAD's energies favour large dipoles more than r²SCAN's do, so it probably exaggerates differences between layers. The slab's free faces can set its gap. The melt's height is fixed by an assumed volume for each oxide, which the added thickness mostly repeats.", "note": "This is one small glass. Its step scatters from glass to glass by 0.6 to 1.2 V, depending on the layer, so only the mean of many is a prediction. A state's shares are as the DFT code divides it among the atoms, and another division would give other shares.", "zero_of_the_shifts": "The blank only adds HfO₂ to HfO₂, which should shift nothing, yet its vacuum step lies 0.26 ± 0.05 V from that of the stack with no layer, for an unknown cause. So the zero of these shifts is unsure by about that much, and those from the blank were mostly more negative than the measured ones. This layer's mean shift is negative from the blank and positive from the stack with no layer, so the calculation doesn't show which way it moves a threshold.", "threshold_shift_of_all_cells_V": {"mean": -0.013, "standard_error": 0.083, "cells": 125, "mean_from_the_stack_with_no_layer": 0.26}, "r2SCAN": {"vacuum_step_hafnia_less_silica_eV": -2.008, "slab_gap_eV": 4.267, "highest_filled_state_shares": {"Si": 0.02, "O": 0.95, "Hf": 0.01, "Ge": 0.01, "Be": 0.02}, "lowest_empty_state_shares": {"Si": 0.0, "O": 0.52, "Hf": 0.23, "Ge": 0.24, "Be": 0.01}, "threshold_shift_V": 0.142, "largest_force_left_eV_per_angstrom": 0.093, "dopants": {"Be": {"effective_coordination_number": 3.16, "oxygen_bond_angstrom": 1.583, "share_of_its_oxygens_on_Si": 0.17, "share_of_its_oxygens_on_Hf": 0.83}, "Ge": {"effective_coordination_number": 4.24, "oxygen_bond_angstrom": 1.78, "share_of_its_oxygens_on_Si": 0.21, "share_of_its_oxygens_on_Hf": 0.75}}, "Si_O_Si_bridges": 43, "oxygens_on_one_Si": 10, "O_O_bonds": 0}, "structure_from_the_learned_potentials": {"cell_angstrom": [10.5, 10.5, 29.0], "elements": "Si O O O O Si O Si O O O O O O O O Si O O O O Si Si O Si Si Si Si O O O O O O O O O Si O O O Si Si O O O Si O Si Si Si Si O O Si O O O O O O O Si Si O O Si Si O Si O O O O O O O Hf O O O O O O Hf Hf Hf Hf Hf Hf Hf O O Hf Hf Hf Hf Hf Hf Hf Hf Hf Hf O O O O O Hf O O O Hf O O Hf O O O O O O O O O O O O O Hf O O Hf O O O O O Hf O O O O O Ge O O O O Ge O O O O O Ge Ge O O Be O O O Ge Ge Be", "tags": "0000011001100101111111111000100010000001101111100111010010010100111111102211121211121211122221211111122122122111212211122212221222112222111221121111111111111111111111", "positions_angstrom": [[9.438, 1.567, 7.453], [3.667, 6.087, 7.612], [10.252, 8.343, 5.832], [7.912, 2.169, 7.606], [0.241, 3.894, 8.734], [9.621, 8.146, 12.226], [5.608, 8.103, 16.32], [0.986, 3.529, 7.36], [6.335, 0.138, 7.367], [7.398, 0.739, 11.015], [5.108, 10.163, 10.482], [3.45, 8.221, 9.136], [4.907, 9.695, 5.475], [1.25, 2.437, 10.765], [9.073, 8.654, 8.332], [3.698, 7.165, 15.06], [5.444, 3.978, 14.914], [7.494, 7.666, 10.222], [10.006, 8.215, 10.661], [1.766, 0.122, 14.032], [10.211, 5.29, 15.459], [5.006, 9.352, 11.893], [6.226, 6.829, 10.8], [8.576, 4.424, 13.805], [10.17, 4.94, 9.822], [6.342, 1.71, 7.722], [2.511, 9.424, 8.545], [1.383, 8.343, 6.036], [0.444, 8.631, 13.014], [2.467, 2.821, 7.483], [5.47, 8.047, 7.416], [5.261, 2.635, 6.906], [5.069, 2.079, 11.518], [9.355, 0.16, 6.672], [1.267, 4.969, 6.686], [10.402, 2.577, 6.597], [9.43, 6.233, 9.072], [3.481, 10.419, 5.887], [10.253, 1.352, 8.847], [1.794, 10.408, 9.639], [5.357, 6.382, 9.519], [2.72, 5.62, 6.366], [4.222, 2.896, 12.588], [0.643, 3.939, 17.635], [5.876, 1.926, 9.216], [3.598, 9.703, 12.591], [1.427, 3.784, 11.718], [7.583, 8.795, 6.087], [6.082, 9.27, 6.552], [5.877, 1.103, 10.559], [3.386, 0.204, 13.852], [8.97, 7.683, 9.56], [2.229, 6.995, 5.602], [0.182, 0.394, 11.659], [9.071, 9.065, 6.743], [2.196, 9.582, 5.317], [9.955, 0.107, 14.414], [1.453, 8.596, 7.642], [3.56, 4.339, 5.699], [5.284, 7.787, 11.701], [3.37, 10.364, 7.528], [6.721, 5.583, 11.697], [4.518, 7.212, 8.424], [3.714, 2.834, 6.386], [8.505, 9.291, 12.532], [6.364, 5.25, 15.274], [0.409, 10.258, 13.148], [7.565, 0.106, 12.511], [5.26, 3.874, 13.319], [0.705, 1.021, 10.19], [0.97, 5.097, 10.809], [3.457, 1.497, 5.456], [0.284, 9.868, 21.656], [3.788, 2.094, 21.865], [0.232, 9.45, 17.911], [9.097, 8.846, 20.112], [2.115, 0.672, 19.677], [7.287, 0.622, 23.245], [5.408, 3.363, 20.112], [7.283, 9.867, 21.658], [6.757, 2.815, 18.159], [5.664, 0.641, 19.718], [2.051, 3.582, 19.992], [5.535, 7.028, 23.676], [7.139, 4.437, 19.34], [3.786, 0.62, 23.244], [7.839, 1.698, 15.362], [7.402, 9.936, 19.629], [1.519, 7.748, 18.138], [2.035, 8.459, 22.141], [9.036, 3.212, 22.161], [9.034, 4.586, 23.63], [2.037, 1.772, 23.68], [8.19, 5.565, 15.921], [5.536, 8.458, 22.141], [0.02, 10.433, 19.651], [2.248, 2.152, 18.292], [0.646, 10.455, 16.066], [5.747, 7.294, 18.363], [3.814, 4.892, 19.55], [3.774, 9.956, 19.51], [7.285, 5.878, 23.255], [3.785, 5.879, 23.255], [4.376, 5.926, 17.679], [9.035, 7.027, 23.676], [5.534, 9.833, 23.608], [8.697, 0.822, 19.477], [2.033, 4.586, 23.63], [5.537, 3.21, 22.162], [4.103, 10.14, 15.186], [4.004, 0.952, 18.038], [1.712, 1.47, 16.524], [0.285, 5.878, 23.254], [3.908, 3.378, 18.195], [3.784, 4.618, 21.676], [0.286, 0.622, 23.244], [10.475, 6.373, 18.174], [3.91, 4.252, 15.472], [6.1, 9.999, 12.913], [0.284, 4.62, 21.674], [5.535, 4.586, 23.629], [7.286, 4.62, 21.675], [2.018, 8.687, 19.92], [0.286, 2.097, 21.865], [9.038, 9.831, 23.609], [2.034, 7.028, 23.674], [5.493, 8.594, 19.967], [3.786, 7.342, 21.859], [0.284, 7.341, 21.857], [9.036, 8.457, 22.141], [5.631, 5.864, 19.818], [9.087, 4.006, 19.692], [2.037, 3.21, 22.161], [9.036, 1.77, 23.683], [7.285, 7.341, 21.858], [7.288, 2.096, 21.866], [6.103, 2.616, 15.459], [8.296, 7.572, 15.611], [0.486, 4.918, 19.532], [5.538, 1.771, 23.683], [2.037, 9.833, 23.609], [8.588, 3.542, 16.586], [2.186, 6.106, 19.474], [3.781, 9.867, 21.656], [3.794, 8.65, 16.041], [0.226, 1.891, 18.85], [0.63, 3.862, 13.109], [9.007, 4.334, 10.828], [7.193, 10.429, 15.836], [5.263, 2.106, 18.716], [1.968, 8.84, 16.307], [9.5, 1.243, 16.623], [3.69, 1.756, 13.627], [7.317, 8.705, 18.016], [1.934, 6.097, 16.743], [8.324, 5.15, 12.231], [7.236, 8.777, 16.223], [3.032, 3.787, 11.981], [7.908, 1.356, 13.447], [0.557, 5.371, 16.76], [7.339, 5.849, 17.868], [9.159, 6.666, 12.616], [3.788, 8.514, 17.941], [9.758, 2.696, 17.611], [3.526, 5.796, 16.121], [10.191, 4.513, 14.1]]}, "structure_after_r2SCAN": {"cell_angstrom": [10.5, 10.5, 29.0], "elements": "Si O O O O Si O Si O O O O O O O O Si O O O O Si Si O Si Si Si Si O O O O O O O O O Si O O O Si Si O O O Si O Si Si Si Si O O Si O O O O O O O Si Si O O Si Si O Si O O O O O O O Hf O O O O O O Hf Hf Hf Hf Hf Hf Hf O O Hf Hf Hf Hf Hf Hf Hf Hf Hf Hf O O O O O Hf O O O Hf O O Hf O O O O O O O O O O O O O Hf O O Hf O O O O O Hf O O O O O Ge O O O O Ge O O O O O Ge Ge O O Be O O O Ge Ge Be", "tags": "0000011001100101111111111000100010000001101111100111010010010100111111102211121211121211122221211111122122122111212211122212221222112222111221121111111111111111111111", "positions_angstrom": [[9.438, 1.567, 7.453], [3.667, 6.087, 7.612], [10.252, 8.343, 5.832], [7.912, 2.169, 7.606], [0.241, 3.894, 8.734], [9.621, 8.174, 12.224], [5.652, 8.143, 16.318], [0.986, 3.529, 7.36], [6.335, 0.138, 7.367], [7.383, 0.758, 10.991], [5.107, 10.157, 10.469], [3.45, 8.221, 9.136], [4.907, 9.695, 5.475], [1.281, 2.451, 10.752], [9.073, 8.654, 8.332], [3.753, 7.164, 15.056], [5.518, 3.97, 14.907], [7.502, 7.673, 10.231], [10.014, 8.217, 10.662], [1.772, 0.135, 14.028], [10.273, 5.305, 15.459], [5.011, 9.359, 11.887], [6.232, 6.838, 10.804], [8.616, 4.453, 13.814], [10.182, 4.948, 9.82], [6.342, 1.71, 7.722], [2.511, 9.424, 8.545], [1.383, 8.343, 6.036], [0.43, 8.669, 13.027], [2.467, 2.821, 7.483], [5.47, 8.047, 7.416], [5.261, 2.635, 6.906], [5.035, 2.064, 11.507], [9.355, 0.16, 6.672], [1.267, 4.969, 6.686], [10.402, 2.577, 6.597], [9.43, 6.233, 9.072], [3.481, 10.419, 5.887], [10.253, 1.352, 8.847], [1.8, 10.416, 9.637], [5.362, 6.39, 9.524], [2.72, 5.62, 6.366], [4.233, 2.902, 12.592], [0.713, 3.942, 17.629], [5.858, 1.936, 9.208], [3.603, 9.716, 12.585], [1.449, 3.8, 11.706], [7.583, 8.795, 6.087], [6.082, 9.27, 6.552], [5.858, 1.106, 10.544], [3.395, 0.215, 13.847], [8.976, 7.685, 9.561], [2.229, 6.995, 5.602], [0.191, 0.427, 11.656], [9.071, 9.065, 6.743], [2.196, 9.582, 5.317], [9.959, 0.167, 14.412], [1.453, 8.596, 7.642], [3.56, 4.339, 5.699], [5.296, 7.794, 11.713], [3.37, 10.364, 7.528], [6.736, 5.593, 11.701], [4.518, 7.212, 8.424], [3.714, 2.834, 6.386], [8.514, 9.331, 12.516], [6.425, 5.251, 15.273], [0.404, 10.296, 13.144], [7.561, 0.135, 12.486], [5.304, 3.853, 13.315], [0.719, 1.039, 10.18], [0.994, 5.11, 10.794], [3.457, 1.497, 5.456], [0.331, 9.935, 21.658], [3.835, 2.162, 21.866], [0.273, 9.471, 17.899], [9.139, 8.898, 20.114], [2.169, 0.707, 19.674], [7.334, 0.689, 23.247], [5.449, 3.411, 20.114], [7.33, 9.935, 21.66], [6.802, 2.858, 18.166], [5.716, 0.693, 19.73], [2.102, 3.62, 19.995], [5.582, 7.096, 23.678], [7.192, 4.478, 19.327], [3.833, 0.688, 23.246], [7.931, 1.707, 15.33], [7.45, 9.99, 19.625], [1.562, 7.762, 18.127], [2.082, 8.526, 22.143], [9.083, 3.28, 22.162], [9.08, 4.654, 23.632], [2.083, 1.839, 23.682], [8.25, 5.581, 15.916], [5.582, 8.526, 22.142], [0.08, 10.459, 19.637], [2.293, 2.177, 18.282], [0.684, 10.453, 16.051], [5.813, 7.324, 18.366], [3.864, 4.94, 19.547], [3.827, 9.988, 19.497], [7.331, 5.946, 23.257], [3.832, 5.946, 23.257], [4.444, 5.958, 17.676], [9.081, 7.095, 23.678], [5.581, 9.9, 23.61], [8.749, 0.859, 19.44], [2.08, 4.654, 23.631], [5.583, 3.278, 22.163], [4.118, 10.148, 15.174], [4.061, 0.98, 18.042], [1.767, 1.435, 16.545], [0.332, 5.945, 23.256], [3.948, 3.413, 18.205], [3.83, 4.686, 21.678], [0.333, 0.689, 23.246], [10.524, 6.374, 18.152], [3.99, 4.242, 15.484], [6.105, 10.02, 12.9], [0.331, 4.687, 21.676], [5.582, 4.654, 23.631], [7.332, 4.688, 21.676], [2.038, 8.732, 19.909], [0.332, 2.164, 21.867], [9.085, 9.898, 23.611], [2.081, 7.095, 23.676], [5.537, 8.637, 19.969], [3.832, 7.41, 21.861], [0.331, 7.409, 21.859], [9.082, 8.525, 22.143], [5.685, 5.906, 19.823], [9.134, 4.047, 19.717], [2.084, 3.278, 22.163], [9.083, 1.838, 23.684], [7.332, 7.409, 21.86], [7.334, 2.164, 21.868], [6.198, 2.622, 15.455], [8.344, 7.59, 15.626], [0.539, 4.937, 19.531], [5.585, 1.838, 23.685], [2.083, 9.901, 23.611], [8.638, 3.577, 16.628], [2.227, 6.14, 19.485], [3.827, 9.934, 21.658], [3.835, 8.653, 16.03], [0.278, 1.928, 18.876], [0.644, 3.872, 13.092], [9.036, 4.35, 10.847], [7.269, 10.452, 15.814], [5.306, 2.152, 18.717], [2.002, 8.827, 16.291], [9.573, 1.278, 16.62], [3.697, 1.77, 13.636], [7.353, 8.754, 18.01], [2.01, 6.078, 16.755], [8.34, 5.171, 12.237], [7.281, 8.803, 16.215], [3.05, 3.811, 11.998], [7.911, 1.391, 13.413], [0.624, 5.377, 16.753], [7.394, 5.89, 17.867], [9.152, 6.697, 12.624], [3.822, 8.544, 17.935], [9.814, 2.716, 17.62], [3.598, 5.793, 16.114], [10.228, 4.543, 14.09]]}, "run_times": ["melt and quench of 2 cells with the learned potential PET-MAD, 64 runs (166 atoms): 2,776 to 7,722 s each on 4 vCPUs (AMD EPYC, Intel Xeon).", "r²SCAN relaxation, 128 runs (166 atoms): 108 to 814 s each on 16 vCPUs (AMD EPYC, Intel Xeon).", "HSE06 single point, 4 runs (166 atoms): 473 to 689 s each on 16 vCPUs (AMD EPYC)."]}